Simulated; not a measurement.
{"formula": "HfHSeI", "space_group": "R3m", "property": "one free layer's structure and bands, and the energy to peel it off the crystal", "method": {"name": "r²SCAN+rVV10", "program": "dft", "known_error": "In our tests its exfoliation energies lay within the wide scatter of measurements for three crystals and 35% under the one measurement for a fourth, the gaps of 11 monolayers were on average a fifth narrower than tunnelling spectra give on a substrate (which itself narrows them), and the ionisation energies of three dichalcogenides were within 0.15 eV of the usual values on a substrate, so that with the narrow gaps their affinities came out 0.4 to 0.6 eV too large, while wide-gap BN's ionisation energy was 1.5 eV too small."}, "notes": ["A layer's two faces differ, and the crystal's layers all point one way, so the free layer's energy includes that of the field across it, which the crystal lacks.", "Here k is in the reciprocal vectors of the layer's cell.", "The layer is polar, so its ionisation energies and affinities are for its lower face and then its upper one, by the heights in its structure.", "The layer's values leave out spin–orbit coupling, which can narrow a gap by several tenths of an eV, and move its edges, where they have Hf or I states.", "The shortest contact between the crystal's layers is Se–I.", "The layer was relaxed with about 14 Å of vacuum between its images, keeping its symmetry, and wasn't tested for distortions or unstable vibrations. Its cell is converged to about 0.3% by its stress, with any steps made between relaxations in fixed cells.", "The space group and the ground state are the bulk crystal's, as are the sizes of the errors in the later notes, though their warnings about the method hold for the layer too.", "The remaining notes are on the crystal's structure and ground state.", "The gap in r²SCAN+rVV10 is typically 20 to 30% too narrow, by our tests.", "With spin–orbit coupling a gap in r²SCAN+rVV10 is usually too narrow, so it needn't be nearer the real one than the gap without."], "caution": "Some of these results are doubtful; see the notes after them.", "values": {"exfoliation_energy_meV_per_Å2": 24.6, "exfoliation_energy_meV_per_atom": 71, "exfoliation_energy_from_a_better_stacking_meV_per_Å2": 25.2, "layer_band_gap_eV": 2.38, "layer_gap_is_direct": null, "layer_least_direct_gap_eV": 2.48, "layer_least_direct_gap_at": "a point 0.2 of the way from Γ to K", "layer_ionisation_energy_eV": [6.41, 4.69], "layer_electron_affinity_eV": [4.03, 2.31], "layer_step_in_vacuum_level_eV": 1.72, "layer_magnetic_order": "none", "layer_thickness_between_outermost_nuclei_Å": 3.79, "layer_strain_when_freed_percent": 0.0, "layer_spacing_in_the_crystal_Å": 7.07, "shortest_contact_between_layers_Å": 3.91}, "structure": {"free_layer": {"layer_group_in_its_standard_setting": "p3m1", "cell": {"a": 3.66, "b": 3.66, "gamma": 120.0}, "columns": ["element", "x", "y", "height_Å"], "atoms": [["Hf", 0.3333, 0.6667, -0.254], ["H", 0.6667, 0.3333, -0.081], ["Se", 0.0, 0.0, -1.896], ["I", 0.0, 0.0, 1.896]], "relaxed_in": "r²SCAN+rVV10"}, "bulk_crystal": {"cell": {"a": 3.66, "c": 21.217}, "sites": [["Hf", "3a", 0, 0, 0], ["H", "3a", 0, 0, 0.3401], ["Se", "3a", 0, 0, 0.5885], ["I", "3a", 0, 0, 0.7665]], "relaxed_in": "r²SCAN+rVV10", "starting_structure": "a calculated one from the Alexandria database"}}, "ground_state": {"method": "r²SCAN+rVV10", "program": "dft", "energy_above_hull_meV_per_atom": 0, "magnetic_order": "none"}, "notes_on_the_results": {"notes": ["By an estimate from runs of rigid layers, whose atoms were then relaxed, the crystal would gain 0.6 meV/Å² by sliding its layers to another stacking.", "The layer's gap comes out indirect, with its valence top at a point near k = (0.08, 0.06) and its conduction bottom at a point 0.4 of the way from Γ to M, but by under 0.1 eV, too little for the method to settle.", "The layer's gap in HSE06 isn't given, since that is set up only for a layer with a gap of its own whose two faces' vacuum levels differ by under 0.5 eV.", "In the DFT code's r²SCAN+rVV10, with no dipole correction, the layer's gap is 2.22 eV with spin–orbit coupling and 2.41 eV without. Without the dipole correction, the field of the layer's images can move both these results, so neither can be set against the 2.38 eV that it has with that correction.", "The gap with spin–orbit coupling isn't given as a value, since its run lacks a dipole correction."]}, "run_times": {"this_property": ["r²SCAN+rVV10 single point, 7 runs (4 atoms): from 4 s (49 k-points, cell with vacuum) to 10 s (196 k-points) on 4 vCPUs (AMD EPYC), summing to 49 s.", "r²SCAN+rVV10 relaxation in a fixed cell, 3 runs (4 atoms): from 6 s (49 k-points, cell with vacuum, 5 steps) to 12 s (196 k-points, 4 steps) on 4 vCPUs (AMD EPYC), summing to 26 s.", "r²SCAN+rVV10 single point with band energies, 4 runs (4 atoms, 49 k-points, cell with vacuum): from 7 s (bands at 32 k-points) to 8 s (bands at 24 k-points) on 4 vCPUs (AMD EPYC), summing to 31 s.", "r²SCAN+rVV10+SOC single point with band energies (4 atoms, 36 k-points, bands at 13 k-points, cell with vacuum): 9 s on 4 vCPUs (AMD EPYC).", "r²SCAN+rVV10+SOC single point with band energies (4 atoms, 36 k-points, with a search for the band edges over many further k-points, cell with vacuum): 11 s on 16 vCPUs (AMD EPYC).", "Together these used 11 vCPU-minutes."]}}